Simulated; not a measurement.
{"formula": "Tl2ZnCl2F2", "space_group": "C2/m", "property": "effective masses", "method": {"name": "r²SCAN+rVV10 without spin–orbit coupling or phonons, as the bare bands' conductivity masses, averaged over each edge's carriers at 300 K", "program": "The DFT code and BoltzTraP2 26.3.1", "known_error": "Without spin–orbit coupling, masses in compounds of Tl, Pb, Bi, Po or At can be far off, and in our tests on two lead chalcogenides were about four times the measured ones or more."}, "notes": ["The layers lie in the ab plane.", "A carrier's mass is the harmonic mean over directions.", "The distance to the next band is the least at one k-point, among the states within 0.1 eV of the edge.", "Spin–orbit coupling on its heavy atoms can change the masses markedly.", "Coordinates of k are in the reciprocal axes of the conventional cell.", "The remaining notes are on the crystal's structure and ground state.", "Without spin–orbit coupling, the gap in r²SCAN+rVV10 of a halide of Tl or Pb is typically about 10% too narrow.", "With spin–orbit coupling a gap in r²SCAN+rVV10 is usually too narrow, so it needn't be nearer the real one than the gap without."], "structure": {"cell": {"a": 12.24, "b": 3.692, "c": 7.612, "beta": 120.17}, "sites": [["Tl", "4i", 0.173, 0, 0.7102], ["Zn", "2a", 0, 0, 0], ["Cl", "4i", 0.447, 0, 0.7437], ["F", "4i", 0.1738, 0, 0.0561]], "relaxed_in": "r²SCAN+rVV10", "starting_structure": "a calculated one from the Alexandria database"}, "values": {"electron_mass_mₑ": 0.43, "electron_masses_by_direction_mₑ": {"at 11° from a": 0.36, "across that direction": 0.47}, "electron_mass_within_layers_mₑ": 0.41, "electron_density_of_states_mass_mₑ": 0.7, "effective_density_of_conduction_states_at_300_K_per_cm3": 1.5e+19, "conduction_bottom_at": "near k = (0.8, 0, −0.66)", "distance_to_the_next_conduction_band_eV": 0.49, "hole_mass_mₑ": 1.4, "hole_masses_by_direction_mₑ": {"at 3° from a": 0.8, "at 3° from the normal to the ab plane": 1.6, "along b": 3.2}, "hole_mass_within_layers_mₑ": 1.3, "hole_density_of_states_mass_mₑ": 4.6, "effective_density_of_valence_states_at_300_K_per_cm3": 2.4e+20, "valence_top_at": "near k = (1.04, 0.24, −0.34)", "distance_to_the_next_valence_band_eV": 0.06}, "ground_state": {"method": "r²SCAN+rVV10", "program": "dft", "energy_above_hull_meV_per_atom": 36, "magnetic_order": "none"}, "run_times": {"this_property": ["r²SCAN+rVV10 single point with band energies, 2 runs (7 atoms, 60 k-points): 8 s (bands at 2 k-points) and 14 s (bands at 111 k-points) on 4 vCPUs (Intel Xeon).", "r²SCAN+rVV10 single point with band energies, 4 runs (7 atoms, 60 k-points): from 3 s (bands at 251 k-points) to 9 s (bands at 286 k-points) on 16 vCPUs, summing to 20 s.", "BoltzTraP2, band interpolation and Boltzmann transport (7 atoms, 4 bands, 612 irreducible k-points): 7 s on 4 vCPUs (AMD EPYC).", "Together these used 7.3 vCPU-minutes."]}}